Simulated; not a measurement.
{"material": "Na(110) on WSi₂(001) (molybdenum disilicide structure)", "family": "metal films on silicides and a germanide", "design": {"metal": "Na(110)", "substrate": "WSi2(001)"}, "interface": "Na(110) on WSi₂(001) (molybdenum disilicide structure)", "metal_structure": "bcc", "model": "A clean film on a clean face, at 0 K. It is strained to a common cell with at least six of its atoms to a layer, and never to a smaller one or a multiple of that, even where the two lattices match, so it usually meets the face at many different sites. The work of adhesion is the work to part them, or twice the metal's surface energy if that is less. The contact angle follows from it by the Young–Dupré equation.", "method": "r²SCAN+rVV10 with PAW at 450 eV, in the DFT code. The learned potential PET-MAD searched for the face's reconstruction and the film's placing, and DFT relaxed the lowest that it found, with the ceramic's lower half held and the film's outer layers rigid. There is no dipole correction. Each material's crystal and surface energy, and an insulator's band edges, were calculated once beforehand, and aren't among this design's timed runs.", "check_against_measurements": {"summary": "No measurement of wetting was found for these crystals, so the values are unchecked. On insulating oxides and halides, the same method's changes were 0.73 J/m² off, against 0.84 for predicting none.", "properties": {}}, "caution": "Some of these results are doubtful; see the notes after them.", "work_of_adhesion_J_per_m2": 0.53, "work_to_part_J_per_m2": 1.55, "work_to_part_before_sides_relax_J_per_m2": 1.68, "work_to_part_by_PET_MAD_J_per_m2": 1.07, "given_back_as_sides_relax_J_per_m2": {"film": 0.08, "ceramic": 0.05}, "contact_angle_degrees": 0, "metal_surface_energy_J_per_m2": 0.26, "ceramic_surface_energy_mean_of_both_faces_J_per_m2": 2.97, "first_layer_above_highest_ceramic_atom_angstrom": 2.08, "first_layer_to_nearest_ceramic_atom": {"Na–Si": {"least_angstrom": 2.91, "mean_angstrom": 2.93, "film_atoms": 8, "film_atoms_near_the_least": 8, "near_means_within_angstrom": 0.35}, "Na–W": {"least_angstrom": 3.47, "mean_angstrom": 3.48, "film_atoms": 8, "film_atoms_near_the_least": 8, "near_means_within_angstrom": 0.35}}, "in_the_top_angstrom_of_a_cell_of_the_bare_face": "1 Si", "area_angstrom2": 102.7, "film_principal_strains": [0.0666, -0.0388], "angle_as_laid_between_film_shortest_in_plane_bond_and_face_shortest_repeat_degrees": 12.5, "k_mesh": [4, 2, 1], "crystals": ["WSi₂ is indexed in I4/mmm, with a = 3.205 Å, c = 7.796 Å, as DFT relaxed it. It started from the Crystallography Open Database's entry 1532195, which PET-MAD relaxed first."], "structure_relaxed_by_PET_MAD": {"cell_angstrom": [[3.205, 6.411, 0.0], [-12.822, 6.411, 0.0], [0.0, 0.0, 32.44]], "elements": ["Si", "Si", "Si", "Si", "Si", "Si", "Si", "Si", "Si", "Si", "W", "W", "W", "W", "W", "W", "W", "W", "W", "W", "Si", "Si", "Si", "Si", "Si", "Si", "Si", "Si", "Si", "Si", "Si", "Si", "Si", "Si", "Si", "Si", "Si", "Si", "Si", "Si", "W", "W", "W", "W", "W", "W", "W", "W", "W", "W", "Si", "Si", "Si", "Si", "Si", "Si", "Si", "Si", "Si", "Si", "Si", "Si", "Si", "Si", "Si", "Si", "Si", "Si", "Si", "Si", "W", "W", "W", "W", "W", "W", "W", "W", "W", "W", "Si", "Si", "Si", "Si", "Si", "Si", "Si", "Si", "Si", "Si", "Na", "Na", "Na", "Na", "Na", "Na", "Na", "Na", "Na", "Na", "Na", "Na", "Na", "Na", "Na", "Na", "Na", "Na", "Na", "Na", "Na", "Na", "Na", "Na", "Na", "Na", "Na", "Na", "Na", "Na", "Na", "Na"], "positions_angstrom": [[-8.014, 8.013, 5.5], [-8.014, 11.219, 5.5], [-4.808, 4.808, 5.5], [-4.808, 8.013, 5.5], [-8.014, 4.808, 5.5], [-1.603, 4.808, 5.5], [-1.603, 8.013, 5.5], [-11.219, 8.013, 5.5], [1.602, 4.808, 5.5], [-1.603, 1.603, 5.5], [-9.616, 6.411, 6.761], [-9.616, 9.616, 6.761], [-6.411, 3.206, 6.761], [-6.411, 6.411, 6.761], [-6.411, 9.616, 6.761], [-3.206, 3.206, 6.761], [-3.206, 6.411, 6.761], [-0.0, 0.0, 6.761], [-0.0, 3.206, 6.761], [-0.0, 6.411, 6.761], [-8.014, 8.014, 8.028], [-8.014, 11.219, 8.028], [-4.808, 4.808, 8.028], [-4.808, 8.014, 8.028], [-8.014, 4.808, 8.028], [-1.603, 4.808, 8.028], [-1.603, 8.014, 8.028], [-11.219, 8.014, 8.028], [1.603, 4.808, 8.028], [-1.603, 1.603, 8.028], [-9.616, 6.411, 9.328], [-9.616, 9.616, 9.328], [-6.411, 3.206, 9.328], [-6.411, 6.411, 9.328], [-6.411, 9.616, 9.328], [-3.205, 3.206, 9.328], [-3.205, 6.411, 9.328], [0.0, 0.0, 9.328], [0.0, 3.206, 9.328], [0.0, 6.411, 9.328], [-8.014, 8.014, 10.631], [-8.014, 11.219, 10.631], [-4.808, 4.808, 10.631], [-4.808, 8.014, 10.631], [-8.014, 4.808, 10.631], [-1.603, 4.808, 10.631], [-1.603, 8.014, 10.631], [-11.219, 8.014, 10.631], [1.603, 4.808, 10.631], [-1.603, 1.603, 10.631], [-9.611, 6.414, 11.929], [-9.612, 9.616, 11.928], [-6.409, 3.206, 11.938], [-6.409, 6.414, 11.928], [-6.408, 9.616, 11.929], [-3.204, 3.207, 11.93], [-3.204, 6.408, 11.928], [0.002, 0.0, 11.939], [-0.001, 3.206, 11.928], [-0.002, 6.408, 11.929], [-8.007, 8.016, 13.266], [-8.009, 11.227, 13.262], [-4.813, 4.804, 13.266], [-4.798, 8.016, 13.264], [-8.008, 4.805, 13.262], [-1.605, 4.803, 13.267], [-1.604, 8.015, 13.262], [-11.222, 8.01, 13.26], [1.609, 4.809, 13.26], [-1.604, 1.593, 13.263], [-9.611, 6.425, 14.499], [-9.605, 9.619, 14.495], [-3.202, 9.615, 14.53], [-6.413, 6.416, 14.497], [-6.403, 9.615, 14.499], [-3.209, 3.207, 14.503], [-3.199, 6.406, 14.498], [3.207, 6.41, 14.53], [-0.009, 3.201, 14.497], [-0.001, 6.397, 14.499], [-8.004, 8.034, 15.878], [-7.964, 11.217, 15.827], [-4.803, 4.846, 15.845], [-4.805, 7.98, 15.838], [-8.023, 4.836, 15.828], [-1.6, 4.792, 15.88], [-1.579, 7.987, 15.828], [-11.205, 8.06, 15.823], [1.596, 4.762, 15.822], [-1.64, 1.605, 15.83], [-9.509, 9.975, 17.922], [-6.744, 12.972, 17.932], [-9.718, 15.661, 17.932], [-13.198, 16.043, 17.932], [-18.827, 16.032, 17.924], [-12.485, 12.676, 17.93], [-12.724, 19.439, 17.911], [-16.128, 19.058, 17.912], [-7.713, 8.55, 20.943], [-5.947, 11.738, 21.155], [-9.537, 12.775, 20.85], [-13.013, 14.036, 21.161], [-16.818, 14.546, 21.049], [-7.981, 16.004, 21.163], [-11.369, 17.262, 20.911], [-15.009, 17.648, 21.001], [-8.506, 10.864, 23.964], [-6.903, 14.07, 23.964], [-10.509, 14.871, 23.964], [-14.115, 15.672, 23.964], [-17.721, 16.474, 23.964], [-12.112, 11.666, 23.964], [-12.512, 18.878, 23.964], [-16.118, 19.679, 23.964], [-7.504, 8.861, 26.94], [-5.901, 12.066, 26.94], [-9.507, 12.868, 26.94], [-13.113, 13.669, 26.94], [-16.72, 14.47, 26.94], [-7.904, 16.073, 26.94], [-11.511, 16.874, 26.94], [-15.117, 17.676, 26.94]]}, "structure_relaxed_by_DFT": {"cell_angstrom": [[3.205, 6.411, 0.0], [-12.822, 6.411, 0.0], [0.0, 0.0, 32.44]], "elements": ["Si", "Si", "Si", "Si", "Si", "Si", "Si", "Si", "Si", "Si", "W", "W", "W", "W", "W", "W", "W", "W", "W", "W", "Si", "Si", "Si", "Si", "Si", "Si", "Si", "Si", "Si", "Si", "Si", "Si", "Si", "Si", "Si", "Si", "Si", "Si", "Si", "Si", "W", "W", "W", "W", "W", "W", "W", "W", "W", "W", "Si", "Si", "Si", "Si", "Si", "Si", "Si", "Si", "Si", "Si", "Si", "Si", "Si", "Si", "Si", "Si", "Si", "Si", "Si", "Si", "W", "W", "W", "W", "W", "W", "W", "W", "W", "W", "Si", "Si", "Si", "Si", "Si", "Si", "Si", "Si", "Si", "Si", "Na", "Na", "Na", "Na", "Na", "Na", "Na", "Na", "Na", "Na", "Na", "Na", "Na", "Na", "Na", "Na", "Na", "Na", "Na", "Na", "Na", "Na", "Na", "Na", "Na", "Na", "Na", "Na", "Na", "Na", "Na", "Na"], "positions_angstrom": [[-8.014, 8.013, 5.5], [-8.014, 11.219, 5.5], [-4.808, 4.808, 5.5], [-4.808, 8.013, 5.5], [-8.014, 4.808, 5.5], [-1.603, 4.808, 5.5], [-1.603, 8.013, 5.5], [-11.219, 8.013, 5.5], [1.602, 4.808, 5.5], [-1.603, 1.603, 5.5], [-9.616, 6.411, 6.761], [-9.616, 9.616, 6.761], [-6.411, 3.206, 6.761], [-6.411, 6.411, 6.761], [-6.411, 9.616, 6.761], [-3.206, 3.206, 6.761], [-3.206, 6.411, 6.761], [-0.0, 0.0, 6.761], [-0.0, 3.206, 6.761], [-0.0, 6.411, 6.761], [-8.014, 8.014, 8.028], [-8.014, 11.219, 8.028], [-4.808, 4.808, 8.028], [-4.808, 8.014, 8.028], [-8.014, 4.808, 8.028], [-1.603, 4.808, 8.028], [-1.603, 8.014, 8.028], [-11.219, 8.014, 8.028], [1.603, 4.808, 8.028], [-1.603, 1.603, 8.028], [-9.616, 6.411, 9.328], [-9.616, 9.616, 9.328], [-6.411, 3.206, 9.328], [-6.411, 6.411, 9.328], [-6.411, 9.616, 9.328], [-3.205, 3.206, 9.328], [-3.205, 6.411, 9.328], [0.0, 0.0, 9.328], [0.0, 3.206, 9.328], [0.0, 6.411, 9.328], [-8.014, 8.014, 10.631], [-8.014, 11.219, 10.631], [-4.808, 4.808, 10.631], [-4.808, 8.014, 10.631], [-8.014, 4.808, 10.631], [-1.603, 4.808, 10.631], [-1.603, 8.014, 10.631], [-11.219, 8.014, 10.631], [1.603, 4.808, 10.631], [-1.603, 1.603, 10.631], [-9.614, 6.414, 11.939], [-9.615, 9.617, 11.939], [-6.41, 3.206, 11.95], [-6.411, 6.413, 11.938], [-6.411, 9.618, 11.939], [-3.206, 3.204, 11.94], [-3.205, 6.409, 11.938], [-0.0, 0.0, 11.951], [-0.001, 3.205, 11.939], [-0.002, 6.408, 11.94], [-8.009, 8.019, 13.247], [-8.004, 11.229, 13.25], [-4.818, 4.813, 13.252], [-4.798, 8.009, 13.249], [-8.016, 4.805, 13.25], [-1.607, 4.803, 13.247], [-1.6, 8.016, 13.251], [-11.226, 8.02, 13.25], [1.609, 4.802, 13.25], [-1.613, 1.593, 13.251], [-9.615, 6.434, 14.494], [-9.597, 9.622, 14.492], [-3.205, 9.616, 14.513], [-6.423, 6.415, 14.493], [-6.402, 9.607, 14.494], [-3.215, 3.216, 14.496], [-3.193, 6.407, 14.493], [3.205, 6.411, 14.511], [-0.019, 3.2, 14.493], [-0.001, 6.388, 14.494], [-8.003, 8.03, 15.88], [-7.938, 11.201, 15.824], [-4.796, 4.882, 15.839], [-4.823, 7.941, 15.827], [-8.063, 4.852, 15.826], [-1.612, 4.792, 15.88], [-1.55, 7.972, 15.828], [-11.198, 8.092, 15.825], [1.582, 4.728, 15.824], [-1.679, 1.621, 15.825], [-9.501, 9.952, 17.95], [-6.753, 12.948, 17.948], [-9.728, 15.673, 17.956], [-13.238, 16.06, 17.97], [-18.804, 15.998, 17.964], [-12.476, 12.688, 17.95], [-12.72, 19.467, 17.951], [-16.13, 19.006, 17.954], [-7.69, 8.58, 21.041], [-5.966, 11.759, 21.183], [-9.54, 12.778, 20.792], [-13.019, 14.011, 21.187], [-16.774, 14.544, 21.124], [-7.979, 16.004, 21.201], [-11.375, 17.23, 21.007], [-15.045, 17.658, 21.098], [-8.508, 10.864, 23.948], [-6.906, 14.07, 23.948], [-10.512, 14.871, 23.948], [-14.118, 15.672, 23.948], [-17.724, 16.474, 23.948], [-12.114, 11.666, 23.948], [-12.515, 18.878, 23.948], [-16.121, 19.679, 23.948], [-7.507, 8.861, 26.924], [-5.904, 12.066, 26.924], [-9.51, 12.868, 26.924], [-13.116, 13.669, 26.924], [-16.722, 14.47, 26.924], [-7.907, 16.073, 26.924], [-11.513, 16.874, 26.924], [-15.12, 17.676, 26.924]]}, "work_of_adhesion_is_capped": "The calculated work to part is larger than the metal's own work of cohesion, so the work of adhesion is the latter. The work to part is the interface's, and a margin of under about 0.1 J/m² doesn't settle which would break first.", "notes_on_the_results": {"warnings": ["The first layer's atoms have moved sideways against one another by 1.0 Å in rms, so that layer has turned or rearranged under the rest of the film, and the results are for that structure. In PET-MAD this placing takes 1.07 J/m² to part, against a median of 1.07 for all 16."]}, "run_times": ["search of a film's placings with PET-MAD (122 atoms): 69 s on 16 vCPUs (Intel Xeon).", "r²SCAN+rVV10 relaxation of a slab, 5 runs (32 to 122 atoms): 16 to 138 s each on 16 vCPUs (AMD EPYC)."]}